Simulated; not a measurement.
{"formula": "GeVF5", "space_group": "C2/c", "property": "band gap and magnetic moments under pressure", "method": {"name": "r²SCAN+U (U = 1 eV on V), from cells of slightly less and more volume with the shape and atoms relaxed, at 0 K", "program": "dft", "known_error": "In our tests of r²SCAN on nine mostly stiff crystals without moments, the gap's dE/d ln V was on average 1.0 eV from the measured one and its dE/dP 7 meV per GPa, though a soft crystal's error per GPa can be many times that, and those tests say nothing of a magnet's slopes."}, "notes": ["The remaining notes are on the crystal's structure and ground state.", "In our tests on five chlorides and bromides, the gap in r²SCAN with a U was up to 1.5 eV too narrow. We have tested no fluoride, whose gap may be several eV too narrow.", "r²SCAN+U can choose the wrong magnetic order, or give one to a crystal that really has none."], "caution": "Some of these results are doubtful; see the notes after them.", "structure": {"cell": {"a": 7.805, "b": 7.132, "c": 7.359, "beta": 105.58}, "sites": [["Ge", "4e", 0, 0.4525, 0.25], ["V", "4a", 0, 0, 0], ["F", "4e", 0, 0.9135, 0.25], ["F", "8f", 0.0716, 0.2586, 0.1087], ["F", "8f", 0.2417, 0.0687, 0.5486]], "relaxed_in": "r²SCAN+U (U = 1 eV on V)", "starting_structure": "a calculated one from the Alexandria database"}, "values": {"gap_slope_with_pressure_meV_per_GPa": -34.4, "gap_slope_with_log_volume_eV": 0.81, "least_direct_gap_slope_with_log_volume_eV": 0.2, "log_moment_slope_with_log_volume": 0.04, "hydrostatic_bulk_modulus_GPa": 23.5}, "ground_state": {"method": "r²SCAN+U", "program": "dft", "energy_above_hull_meV_per_atom": 35, "band_gap_eV": 1.4, "magnetic_order": "ferromagnetic", "kind_of_order_is_decided_in_this_method": false}, "notes_on_the_results": {"notes": ["With 2% less and more volume (steps of 0.02 in ln V), and the shape and atoms relaxed, in the same magnetic order, the pressure changes by +0.48 and −0.46 GPa, which is a bulk modulus of 23.5 GPa. Each 1% of volume changes a by 0.81%, b by 0.14% and c by 0.26%, and the angles too.", "The r²SCAN+U gap changes by −16 meV when squeezed and by +16 meV when stretched, so dE/d ln V is 0.81 eV and dE/dP is −34.4 meV per GPa.", "The least direct gap changes by −1 meV when squeezed and by +7 meV when stretched, so its dE/d ln V is 0.20 eV and its dE/dP is −8.4 meV per GPa. The two sides differ, so that slope is rough.", "The integral of the spin density's size, which is 0.30 μB per atom, changes by −0.07% when squeezed and by +0.08% when stretched, so d ln m/d ln V is 0.04. The net moment doesn't change.", "Its elastic constants didn't settle whether the structure is mechanically stable, and these results are for it with its symmetry kept.", "A slope of under 1 eV in the volume is within the method's error, so even its sign is unsure.", "The remaining notes are on the crystal's structure and ground state.", "The magnetic order is undecided, since the lowest states are too close to rank with confidence.", "The gap depends on the order: in r²SCAN+U and on the same k-points, another state, with opposed spins and no net moment, has a gap that is 0.10 eV wider."]}, "run_times": {"this_property": ["r²SCAN+U relaxation in a fixed cell, 9 runs (14 atoms, 192 k-points, spin-polarised): from 24 s (2 steps) to 62 s (5 steps) on 16 vCPUs (AMD EPYC), summing to 6.5 min.", "r²SCAN+U single point with band energies, 3 runs (14 atoms, 192 k-points, spin-polarised): from 18 s (bands at 47 k-points) to 27 s (bands at 46 k-points) on 16 vCPUs (AMD EPYC), summing to 63 s.", "Together these used 2.0 vCPU-hours."]}}